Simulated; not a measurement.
{"fragment": "CCHCHCHC(C)CHC", "formula": "C8H4", "covered_by": "O*, 4 in the cell, or 3.9 a nm²", "face": "Ru(0001)", "about": "Part of a network of reactions for the thermal atomic layer deposition of Ru on itself. The slab was cut from the crystal at rev-vdW-DF2's lattice (a = 2.711, c = 4.276 Å), and is 6.4 Å thick, with its lowest 50% of atoms held. In rev-vdW-DF2's tests of this slab with Cl, CO and an adatom, a finer k-mesh than the energies' moved an energy of adsorption by up to 0.01 eV (0.5%), a wider cell (where the site was the same) by 0.01 eV (0.6%), and more held layers by 0.07 eV (3.3%), where the percentages are of those energies' mean size.", "method": "Plane-wave PAW DFT in our DFT code. rev-vdW-DF2 made the structures and vibrations, from starts that learned potentials proposed, and r²SCAN+rVV10, optB88-vdW and RPBE are single points on those structures. optB88-vdW is close kin to rev-vdW-DF2, so their agreement shows little. RPBE has no dispersion, so it binds large fragments too weakly, to the slab and to each other. A star marks what is adsorbed. Energies are electronic, with no zero-point energy unless they say so. PET-MAD ran with D3 dispersion. The slab is Ru64, with its lowest 32 atoms held, in a cell of 1.02 nm² by 22.5 Å, with a dipole correction. Its k-mesh is 2×2 shifted for structures and 3×3 shifted for energies, which are extrapolated from a Gaussian smearing of 0.2 eV. Each energy had a search for lower electronic states. rev-vdW-DF2's also tested for a magnet, and the other methods have spin only where it found one. In a bond or a structure the slab's atoms are marked (s) and the layer's (l), and z is from the slab's highest atom under the layer alone. Atoms count as bonded within 1.22 times the sum of their covalent radii plus 0.1 Å, and hollows of different stacking aren't told apart. Wavenumbers are with the slab held still, so by the reduced mass the stretch of a bond to one of its atoms is too low, by up to about half where that atom is much the lighter. The layer is held still too, so the stretch of a heavy atom's bond to one of its light atoms can be several times too low. The layer's copies are spectators, and whatever the equation names is added to them. Every structure has that same count, which stay whole on the slab but are arranged anew, and its energy is taken against the layer alone, as its own search arranged it, which needn't be the lowest way. What is added can squeeze the spectators into the rest of a small cell, which can cost more than on a wide face at this coverage. Only a metal atom that is added, bare or in a complex, may bond to spectators, and not if one of its ligands is their like. Any other bond to one counts as another species, and so as another step. Whether such a layer would form, or last at a process's temperature, isn't tested here.", "the_layer_alone_in_rev-vdW-DF2": {"copies_by_their_bonds": {"O to 3 Ru": 4}}, "known_errors": ["Against 9 binding energies of H, O and small molecules on Ru, Rh and Ir, derived from measurements, the mean absolute error was 0.33 eV (29% of the mean size) in rev-vdW-DF2, 0.49 (43%) in r²SCAN+rVV10, 0.33 (29%) in optB88-vdW and 0.29 (25%) in RPBE. In rev-vdW-DF2, all of them were too strong. RPBE's error is mostly that of NH₃ and two alkanes, which it binds too weakly or not at all. In rev-vdW-DF2, 7 differences between them of over 0.2 eV (0.61 on average) were 25% off, and 100% had the right sign. So rev-vdW-DF2 missed our pass mark (0.2 eV and 25%, with differences under 50% off and 85% right in sign). Trends between faces are barely tested. No measured case had a halogen, a precursor or a large ligand, or was on Mo or a compound.", "That check is of clean faces. Among spectators only two values were checked, water's binding among O on Ru and CO's barrier to burning among O on Rh (with 0.44 of a layer, against the measured 0.5), and the mean absolute error was 0.18 eV (20% of the mean size) in rev-vdW-DF2, 0.33 (37%) in r²SCAN+rVV10, 0.18 (21%) in optB88-vdW and 0.27 (30%) in RPBE. These are too few for a pass.", "A lower arrangement may exist. A fragment that is no step's reactant has seldom had such a start.", "Of 161 random states and tops on covered faces, a search twice as long from another seed found one lower by over 0.1 eV for 29 (18%), by 1.12 eV at most, and only a higher one for 25. It found one for 1 of the 2 that had none.", "In 14 random cases with no spin in the narrower cells, VASP's r²SCAN+rVV10 gave the saddles' heights over their two ends within 0.008 eV of this program's on average (1.0% of their mean size), and 0.04 eV at worst."], "search": "The learned potential PET-MAD relaxed 56 starts, and then 48 changes to the lowest. Some were set aside, as it broke up (6 starts). Another learned potential relaxed the lowest again. DFT relaxed 4 of the proposed structures.", "reaction": "8 CH4(g) → CCHCHCHC(C)CHC* + 14 H2(g)", "its_energy_eV": {"covered": {"rev-vdW-DF2": 8.25, "r²SCAN+rVV10": 9.39, "optB88-vdW": 8.45, "RPBE": 11.06, "range": "2.81 eV, 30% of their mean size (1.14 eV without RPBE)", "signs": "agree"}, "clean": {"rev-vdW-DF2": 7.35, "r²SCAN+rVV10": 8.31, "optB88-vdW": 7.54, "RPBE": 10.05}}, "rise_from_the_clean_face_eV": {"rev-vdW-DF2": 0.9, "r²SCAN+rVV10": 1.08, "optB88-vdW": 0.91, "RPBE": 1.01, "range": "0.18 eV, 18% of their mean size (0.18 eV without RPBE)", "signs": "agree"}, "in_rev-vdW-DF2": {"bonded": "C to 3 Ru (×3); C to 1 Ru (×3)", "bonded_on_the_clean_face": "C to 3 Ru (×3); C to 1 Ru (×3)", "bonds_to_the_slab_Å": {"C1–Ru(s)": [1.97, 2.04, 2.09], "C2–Ru(s)": [2.44], "C8–Ru(s)": [2.38], "C9–Ru(s)": [1.97, 1.99, 2.1], "C10–Ru(s)": [2.38], "C12–Ru(s)": [2.0, 2.02, 2.08]}, "own_bonds_Å": {"C1–C2": 1.41, "C2–C4": 1.44, "C4–C6": 1.38, "C6–C8": 1.43, "C8–C9": 1.43, "C8–C10": 1.49, "C10–C12": 1.42}, "bader_charge_e": -1.29, "bader_charges_e": {"C1": -0.45, "C2": -0.06, "C4": 0.01, "C6": 0.0, "C8": -0.04, "C9": -0.46, "C10": -0.07, "C12": -0.45}, "work_function_eV": {"the_layer_alone": 5.46, "with_it": 4.9}, "wavenumbers_cm-1": "95 197 204 239 309 348 380 422 449 474 495 527 554 572 629 711 723 769 801 855 932 939 989 1109 1159 1208 1255 1280 1347 1389 1438 1498 3011 3051 3055 3071", "to_the_nearest_spectators_Å": ["C1–O(l) 2.77", "C6–O(l) 3.64", "C4–O(l) 3.78"], "structure_Å": "C1 0.00 0.00 1.32; C2 -0.80 -0.55 2.33; H3 -0.46 -1.53 2.70; C4 -1.88 0.00 3.11; H5 -2.26 -0.70 3.86; C6 -2.56 1.20 3.05; H7 -3.40 1.31 3.74; C8 -2.34 2.31 2.17; C9 -1.27 2.39 1.23; C10 -3.13 3.57 2.17; H11 -3.89 3.77 2.93; C12 -2.59 4.55 1.30; Ru(s) 1.42 -0.80 0.10; Ru(s) 0.08 1.53 0.09; Ru(s) -1.36 -0.85 -0.03; Ru(s) -2.71 1.51 -0.04; Ru(s) -1.24 3.92 -0.04; Ru(s) -4.01 3.81 -0.03; Ru(s) -2.63 6.20 0.14; O(l) 1.31 -2.44 1.28; O(l) -5.46 -0.10 1.27; O(l) -3.97 -2.49 1.18"}, "run_times": ["a search for a fragment's layers with the learned potential PET-MAD (82 atoms): 707 s on 16 vCPUs (AMD EPYC).", "anneals by molecular dynamics, and relaxations with a learned potential, and not DFT (68 atoms): 100 s on one shared H100.", "relaxations with a learned potential, and not DFT, 2 runs (68 to 80 atoms): 1 to 2 s each on one shared H100.", "rev-vdW-DF2 relaxation of a slab in our DFT code, 8 runs (68 to 80 atoms): 27 to 226 s each on 16 vCPUs (AMD EPYC, Intel Xeon).", "rev-vdW-DF2 single point on a slab in our DFT code, with a search for lower electronic states, 3 runs (68 to 80 atoms): 15 to 830 s each on 16 vCPUs (AMD EPYC, Intel Xeon).", "a search for a fragment's poses with the learned potential PET-MAD (76 atoms): 538 s on 16 vCPUs (AMD EPYC).", "a search for a fragment's poses among spectators with the learned potential PET-MAD (80 atoms): 282 s on 16 vCPUs (AMD EPYC).", "r²SCAN+rVV10 single point on a slab in our DFT code, with a search for lower electronic states, 2 runs (68 to 80 atoms): 116 to 232 s each on 16 vCPUs (AMD EPYC).", "optB88-vdW single point on a slab in our DFT code, with a search for lower electronic states, 2 runs (68 to 80 atoms): 42 to 189 s each on 16 vCPUs (AMD EPYC, Intel Xeon).", "RPBE single point on a slab in our DFT code, with a search for lower electronic states, 2 runs (68 to 80 atoms): 25 to 39 s each on 16 vCPUs (AMD EPYC).", "rev-vdW-DF2 force constants of an adsorbate by finite differences in our DFT code, 2 runs (80 atoms): 539 to 1,051 s each on 16 vCPUs (AMD EPYC, Intel Xeon)."]}